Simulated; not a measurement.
{"material": "amorphous Sb₅₈Se₂₂Te₂₀", "family": "selector and phase-change alloys", "design": {"base": "Sb", "second": "Te", "second_percent": 20, "third": "Se", "third_percent": 22, "fourth": null, "fourth_percent": 0}, "nominal_atomic_percent": {"Sb": 58.0, "Se": 22.0, "Te": 20.0}, "method": "One cell of this glass, which learned potentials quenched from the melt and DFT then relaxed. One cell's values scatter about the glass's. The melts were cooled under a load, which was chosen to bring six trial glasses near their measured densities. So fast a quench leaves more disorder than a real glass has, and the composition may really crystallise or unmix. VASP then calculated the cells in r²SCAN+rVV10 at one k-point, without spin. A cell counts as relaxed if no force is over 0.15 eV/Å. A learned potential proposes how the ions follow a strain or a field, and directions in which it slides are pinned. That can leave one cell's modulus a fifth too high. The moduli are Voigt's averages, an upper bound. Neighbours are counted within 0.4 Å of the sum of their covalent radii but not across four-membered rings, and their means are over the atoms. The mean bond length averages each kind of bond's median. The formation energy is from the elements' crystals and molecules, whose runs had their own cutoff and k-meshes, with no correction. The electrons' responses are plain r²SCAN's. The spectrum is of independent electrons on a finer mesh, with the empty bands raised by HSE06's shift. Tauc's line is fitted where α is 100,000 to 400,000 per cm. The index is at 1550 nm, from that spectrum alone. The index leaves out the defects' absorption, below the Tauc gap or under 0.25 eV in r²SCAN. A nearly gapless cell's index can be a fifth from the others'.", "check_against_measurements": {"summary": "Against measurements on chalcogenide films and glasses, this method's mean error, and its root-mean-square error in a change, were: density 3% low and 4% (32 cases, and 1 with no value); Young's modulus 14% low and 20% (32 cases); index 7% high and 11% (18 cases); dielectric constant κ 4% high and 24% (8 cases, and 2 with no value); Tauc gap 22% low and 29% (27 cases). Over amorphous materials of all sorts, they were 1% high and 2% for 50 bond lengths, and 1% high and 13% for 53 coordination numbers. Between like materials the Tauc gap did no better than predicting no change. There were too few cases to judge dielectric constant κ. No formation energy or thermal conductivity was compared.", "properties": {"density": {"bar": "met", "least_change_taken_as_resolved": "10%"}, "Young's modulus": {"bar": "missed, with an error in a change of 20%, against a bar of 13% and 44% for predicting no change", "least_change_taken_as_resolved": "22%"}, "refractive index": {"bar": "missed, with an error in a change of 11%, against a bar of 3.5% and 22% for predicting no change", "least_change_taken_as_resolved": "13%"}, "mean bond length": {"bar": "missed, with an error in a change of 2.7% among films, against a bar of 2% and 22% for predicting no change", "least_change_taken_as_resolved": "4%"}, "mean coordination number": {"bar": "missed, with an error in a change of 13% (15% among films), against a bar of 10% and 69% for predicting no change", "least_change_taken_as_resolved": "17%"}}, "failed": {"Tauc gap, between like materials": "an error in a change of 29%, against a bar of 9% and 24% for predicting no change"}}, "atoms_in_the_cell": {"Sb": 58, "Se": 22, "Te": 20}, "density_g_per_cm3": 5.857, "youngs_modulus_gpa": 28.069, "mean_coordination": 2.8, "mean_bond_length_angstrom": 2.826, "formation_energy_ev_per_atom": -0.015, "refractive_index": 5.057, "tauc_gap_ev": 0.488, "bulk_modulus_gpa": 21.324, "shear_modulus_gpa": 10.959, "hse06_gap_between_levels_at_gamma_ev": 0.624, "failures": ["It gave no response to a field. The electrons didn't reach self-consistency."], "structure_from_the_learned_potential": {"cubic_cell_side_angstrom": 14.559, "positions_angstrom": {"Sb": [[2.396, 10.304, 5.591], [1.949, 12.21, 8.527], [10.027, 11.058, 9.108], [7.075, 8.608, 13.837], [0.726, 7.551, 6.044], [2.253, 2.112, 11.061], [5.375, 5.13, 12.019], [1.065, 4.474, 12.825], [4.96, 13.514, 1.862], [5.132, 1.876, 10.769], [3.673, 6.785, 7.469], [4.82, 8.024, 12.105], [8.146, 5.832, 12.431], [13.7, 8.882, 13.386], [13.135, 9.364, 5.26], [5.352, 8.498, 5.77], [1.23, 0.469, 5.573], [14.207, 9.002, 8.859], [13.703, 7.162, 11.019], [10.746, 14.206, 6.034], [6.203, 12.245, 4.177], [10.891, 2.776, 1.811], [8.132, 7.738, 5.212], [12.193, 4.151, 5.139], [0.704, 12.13, 1.802], [6.776, 12.593, 12.581], [11.95, 0.213, 10.069], [11.394, 8.701, 8.182], [10.362, 10.664, 14.034], [0.469, 6.613, 0.202], [8.303, 1.499, 8.778], [2.689, 4.525, 9.444], [13.572, 1.406, 2.333], [13.305, 5.758, 7.257], [8.662, 1.663, 12.899], [6.685, 0.598, 5.294], [9.204, 14.253, 10.853], [6.128, 5.988, 8.973], [14.444, 11.438, 10.396], [6.267, 4.416, 5.325], [0.249, 3.543, 8.209], [12.903, 14.38, 13.265], [5.79, 10.134, 8.14], [5.542, 13.913, 9.322], [8.882, 12.092, 2.693], [5.593, 9.649, 2.993], [14.481, 4.202, 3.396], [5.544, 4.175, 0.217], [1.051, 6.914, 3.211], [2.174, 1.345, 14.114], [12.181, 12.661, 8.097], [4.329, 0.648, 7.025], [11.057, 4.834, 9.499], [2.157, 0.066, 2.33], [11.089, 7.232, 1.93], [5.165, 6.822, 1.355], [2.327, 12.144, 13.906], [6.83, 1.195, 1.443]], "Se": [[13.242, 0.892, 5.054], [4.78, 3.066, 8.079], [0.818, 13.715, 12.483], [9.024, 3.78, 10.907], [8.338, 4.861, 0.215], [2.729, 3.807, 0.476], [3.658, 12.526, 10.45], [8.491, 10.175, 12.228], [3.252, 7.788, 14.431], [14.174, 2.124, 14.191], [8.118, 2.707, 5.892], [11.046, 2.214, 13.81], [4.15, 12.27, 6.059], [11.972, 11.601, 12.237], [3.223, 8.829, 8.909], [6.845, 8.338, 9.858], [7.516, 5.727, 3.454], [8.297, 13.859, 7.259], [11.017, 8.073, 13.835], [1.868, 6.432, 11.252], [0.127, 11.598, 5.462], [12.809, 5.325, 1.118]], "Te": [[11.181, 6.789, 4.89], [9.309, 0.732, 3.03], [8.656, 13.621, 14.419], [11.065, 2.062, 8.068], [13.274, 3.622, 10.874], [5.095, 0.377, 13.319], [13.044, 9.28, 2.363], [2.686, 10.002, 2.793], [5.52, 10.899, 0.128], [3.675, 6.001, 3.63], [10.979, 11.81, 4.525], [0.881, 0.298, 8.477], [10.717, 7.505, 10.656], [12.522, 13.33, 1.313], [1.83, 3.279, 5.506], [8.392, 10.511, 6.814], [8.592, 9.238, 2.518], [8.431, 5.791, 7.371], [1.707, 9.976, 12.16], [5.052, 2.407, 3.513]]}}, "structure_relaxed_by_dft": {"cubic_cell_side_angstrom": 14.765, "positions_angstrom": {"Sb": [[2.483, 10.554, 5.668], [1.992, 12.354, 8.632], [9.944, 11.375, 9.071], [7.245, 8.693, 14.06], [0.916, 7.54, 5.997], [2.347, 2.027, 11.083], [5.395, 5.065, 12.264], [0.77, 4.522, 12.685], [5.047, 13.772, 1.833], [5.238, 1.661, 11.114], [4.037, 6.884, 7.643], [4.835, 7.954, 12.502], [8.162, 5.7, 12.802], [13.833, 8.947, 13.531], [13.445, 9.423, 5.449], [5.521, 8.671, 5.779], [1.24, 0.48, 5.509], [14.153, 9.314, 8.993], [13.804, 7.34, 11.066], [10.954, 14.418, 6.094], [6.384, 12.452, 4.133], [10.944, 2.781, 1.796], [8.331, 7.924, 5.281], [12.49, 4.261, 5.152], [0.755, 12.314, 1.919], [6.781, 12.639, 12.672], [12.155, 0.214, 10.13], [11.314, 8.911, 8.55], [10.455, 10.93, 14.302], [0.217, 6.501, 0.008], [8.539, 1.486, 8.934], [2.91, 4.48, 9.489], [13.654, 1.428, 2.245], [13.703, 5.851, 7.257], [8.787, 1.612, 13.123], [6.803, 0.644, 5.46], [9.454, 14.45, 11.039], [6.414, 6.472, 9.351], [14.635, 11.675, 10.555], [6.489, 4.549, 5.531], [0.502, 3.592, 8.109], [13.033, 14.262, 13.38], [5.845, 10.458, 8.082], [5.602, 14.103, 9.39], [9.098, 12.334, 2.648], [5.653, 9.861, 3.015], [14.686, 4.275, 3.282], [5.317, 4.05, 0.207], [1.18, 6.961, 3.165], [2.103, 1.511, 14.534], [12.286, 12.833, 8.15], [4.41, 0.828, 7.208], [11.032, 5.106, 9.689], [2.238, 0.071, 2.438], [11.215, 7.46, 2.118], [5.374, 6.677, 1.437], [2.3, 12.226, 14.129], [6.744, 1.414, 1.582]], "Se": [[13.504, 0.913, 5.061], [5.039, 3.139, 8.288], [0.844, 13.923, 12.817], [9.145, 3.886, 11.097], [8.377, 4.616, 0.304], [2.649, 3.93, 0.596], [3.845, 12.483, 10.44], [8.666, 10.27, 12.464], [3.429, 7.688, 14.697], [14.345, 2.148, 14.41], [8.286, 2.735, 5.989], [11.156, 2.055, 14.057], [4.072, 12.581, 5.927], [12.166, 11.739, 12.458], [3.4, 8.992, 8.884], [7.057, 8.907, 9.855], [7.701, 5.799, 3.611], [8.505, 14.107, 7.367], [11.232, 8.327, 14.236], [1.668, 6.521, 11.214], [0.135, 11.698, 5.491], [12.877, 5.41, 1.219]], "Te": [[11.394, 6.856, 5.083], [9.285, 0.718, 2.994], [8.588, 13.785, 14.526], [11.224, 2.19, 8.256], [13.397, 3.698, 10.934], [4.849, 14.692, 13.4], [13.298, 9.39, 2.569], [2.744, 10.157, 2.844], [5.613, 10.977, 0.01], [3.792, 6.095, 3.702], [11.183, 12.052, 4.561], [1.182, 0.352, 8.706], [10.605, 7.626, 10.986], [12.732, 13.458, 1.315], [1.853, 3.284, 5.486], [8.493, 10.798, 6.688], [8.766, 9.442, 2.6], [8.486, 5.938, 7.563], [1.678, 10.162, 12.237], [5.164, 2.499, 3.735]]}}, "run_times": ["melt and quench on a learned NEP in LAMMPS, and an anneal on PET-MAD-S 1.6, 6 runs (100 atoms): 887 to 1,460 s each on 4 vCPUs (AMD EPYC).", "r²SCAN+rVV10 relaxation in VASP, 6 runs (100 atoms): 766 to 1,799 s each on 16 vCPUs (AMD EPYC, Intel Xeon).", "r²SCAN response to a field in VASP, with no result, 3 runs: 121 to 11,056 s each on 16 vCPUs (AMD EPYC).", "r²SCAN+rVV10 elastic constants in VASP, 6 runs (100 atoms): 1,102 to 1,666 s each on 16 vCPUs (AMD EPYC, Intel Xeon).", "HSE06 levels in VASP, 4 runs (100 atoms): 157 to 254 s each on 16 vCPUs (AMD EPYC, Intel Xeon).", "r²SCAN optical spectrum in VASP, 4 runs (100 atoms): 537 to 989 s each on 16 vCPUs (AMD EPYC, Intel Xeon).", "r²SCAN response to a field in VASP (100 atoms): 5,670 s on 16 vCPUs (AMD EPYC)."]}